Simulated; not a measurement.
{"what": "Modifying a surface, as before an etch: added F, on Si(111), with one F on each top Si atom", "coverage": "2 F atoms in the cell, which is 1.7 per nm², or 2/9 for each (1×1) cell of the unreconstructed face", "series": "The coverage changes, through 2, 4, 6, 8 and 12 in the cell.", "method": "Plane-wave PAW DFT in our DFT code, with a smooth cutoff centred on 570 eV, a Γ-centred 3×3 mesh, a dipole correction, and Gaussian smearing of 0.02 eV, extrapolated to zero. Slabs and gases were relaxed in r²SCAN+rVV10. RPBE, rev-vdW-DF2 and HSE06 are single points on the r²SCAN+rVV10 structures and lattice, and of those only rev-vdW-DF2 has dispersion. The cell keeps the untreated lattice, so a modified layer can be strained. Energies have no zero-point, thermal or spin–orbit terms, and none is a barrier. Each slab's energy had a search for lower electronic states, spin-polarised ones included (a lighter one in HSE06). Each gas is the lowest of a few shapes, in each functional's own lowest spin, which needn't be the measured ground state.", "starting_surface": "F₉H₉Si₅₄, over 115.2 Å². The slab was cut from the bulk crystal, with 3 bilayers and an H-capped back. The lowest bilayer and its H are held. The full, ordered layer is an idealised ending.", "search": "Basin hopping with short anneals, on the learned potentials PET-MAD-XS and PET-MAD-S (1.6), which have no spin, tried 3,519 structures, with the added atoms on the surface, in its bonds and beneath it. The surface's own atoms could move, but none was added or lost. A structure didn't count if a molecule had come off, if two like added atoms had bonded, if one lay among the held atoms, or if it stood over 6 Å above the starting top. DFT calculated 7 of them and relaxed 5, with PET-MAD-S choosing the optimiser's steps. The lowest in this cell needn't be the real surface's form, nor one that it can reach.", "known_errors": "This kind's check against measurements passed for structures, and missed for energies and levels. In r²SCAN+rVV10, 25 bond lengths of adatoms on metals, Si and Ge were off by a mean 1.3% (0.03 Å), and the commonest site was right in all 30 layers, though for I on Ni(100) the lowest structure was a rebuilt one, and not the measured overlayer. It overbound H, O, Cl and I on metals by a mean 12% of the bond to the free atom (0.41 eV in 14 cases, against a mark of 8%), and by 28% in the four with a halogen. On those 14, rev-vdW-DF2 erred by 12% and RPBE by 5%. They take the lowest calculated coverage, which can be below the measured one. In r²SCAN+rVV10, eight changes of a work function, ionisation energy or electron affinity were off by a mean 38% (0.51 eV, against a mark of 25%), and 11 of 12 measured signs were right. The largest error was 87% (2.6 eV), for O on diamond, where the search found a rebuilt layer that the real surface needn't have. No binding energy was checked on a semiconductor. Against nine measured enthalpies of reactions among main-group gases, the bare electronic energies were off by a mean 2% (0.16 eV) in r²SCAN+rVV10, 8% in RPBE, 5% in rev-vdW-DF2 and 2% in HSE06. Against four of tungsten's fluorides, which also lack spin–orbit coupling, r²SCAN+rVV10 overbound by a mean 7% (0.9 eV). Removal energies haven't been checked against measurements, and aren't etch rates. They can jump by several eV between coverages, with how well the hole heals. Of about 1,600 whose remaining atoms another calculation also reached, a fifth were over 10% lower with the rest in its lowest known form. RPBE's removal energies can be far below the others'. In one test each on Si, TiN and HfO₂, relaxing the slabs in RPBE at its own volume raised them by 1, 5 and 19% (up to 0.65 eV), which closed under a fifth of that difference. A second search, twice as hard and from another seed, ended over 0.05 eV a cell above or below the first in 3 of 78 plain overlayers, and in 33 of 76 rebuilt layers. Those 33 differed by a median 3% of the mean reaction energy (0.04 eV), and four by over 10%. On the same structures and one k-point, VASP differed from our DFT code by a mean 0.7% in both 173 reaction energies (0.01 eV) and 100 removal energies (0.03 eV). Lower structures can still have been missed. A rebuilt layer's shift of levels depends on the structure that its search ended in, which all the methods share. In 76 such layers a second search moved it by a mean 22% (0.24 eV) in r²SCAN+rVV10, and by up to 2 eV, with a change of sign. It moved 78 plain overlayers' shifts by a mean 4%, and seven of those by 0.05 to 0.5 eV.", "lowest_structure_in_r²SCAN+rVV10": "Back bonds broken in the cell: 2. Added atoms that lie beneath a neighbour: 0. New bonds among the surface's own atoms: 1 Si–Si.", "reaction_energies_eV (negative is downhill)": [{"reaction": "1/2 F₂(g) → F(surface)", "mean_from_the_starting_surface": {"r²SCAN+rVV10": -3.43, "RPBE": -2.84, "rev-vdW-DF2": -3.21, "HSE06": -3.18}, "methods_on_its_sign": "they agree"}, {"reaction": "F(g) → F(surface)", "mean_from_the_starting_surface": {"r²SCAN+rVV10": -4.3, "RPBE": -3.82, "rev-vdW-DF2": -4.39, "HSE06": -3.95}, "methods_on_its_sign": "they agree"}, {"reaction": "HF(g) → F(surface) + 1/2 H₂(g)", "mean_from_the_starting_surface": {"r²SCAN+rVV10": -0.62, "RPBE": -0.14, "rev-vdW-DF2": -0.5, "HSE06": -0.27}, "methods_on_its_sign": "they agree"}], "taking_off_an_atom": {"about": "The energy to take one atom of the surface into the gas, alone or with ligands from within 5 Å. PET-MAD-S ranked up to 12 unlike atoms that have enough within that reach, mostly with only their own and the nearest others, and DFT relaxed what the easiest of those left behind. That had no further search, so each value is an upper bound on its reaction's energy in this cell. A lone atom was taken from a modified site. Bonds and moves are net changes, since a like atom can drop into the hole. Only these products were tried.", "from_this_surface": [{"leaves_as": "SiF₂(g)", "its_unpaired_electrons_in_r²SCAN+rVV10": 0, "energy_eV": {"r²SCAN+rVV10": 2.77, "RPBE": 1.39, "rev-vdW-DF2": 2.11, "HSE06": 2.28}, "methods_on_the_sign": "they agree", "bonds_cut": {"Si–Si": 2}, "its_ligands": "It had 2 of its 2 ligands already.", "atoms_tried": 12, "largest_move_of_the_rest_Å": 0.54}, {"leaves_as": "SiF₄(g)", "its_unpaired_electrons_in_r²SCAN+rVV10": 0, "energy_eV": {"r²SCAN+rVV10": 1.74, "RPBE": 0.48, "rev-vdW-DF2": 1.31, "HSE06": 1.41}, "methods_on_the_sign": "they agree", "bonds_cut": {"Si–Si": 3, "Si–F": 3}, "net_bonds_gained_by_the_rest": {"Si–Si": 1}, "its_ligands": "It had 1 of its 4 ligands, and took 3 from other atoms.", "atoms_tried": 12, "largest_move_of_the_rest_Å": 1.4, "doubts": ["Some of these results are doubtful; see the notes after them."], "notes_on_the_results": {"doubts": ["It has little or no gap in r²SCAN+rVV10, and the mesh was chosen for a slab with one.", "In RPBE the program warned of: uncompensated moments.", "In rev-vdW-DF2 the program warned of: uncompensated moments."]}}], "from_the_starting_surface": [{"leaves_as": "SiF(g)", "its_unpaired_electrons_in_r²SCAN+rVV10": 1, "energy_eV": {"r²SCAN+rVV10": 6.09, "RPBE": 4.98, "rev-vdW-DF2": 5.43, "HSE06": 6.03}, "methods_on_the_sign": "they agree", "bonds_cut": {"Si–Si": 3}, "its_ligands": "It had 1 of its 1 ligand already.", "atoms_tried": 2, "largest_move_of_the_rest_Å": 0.16, "doubts": ["Some of these results are doubtful; see the notes after them."], "notes_on_the_results": {"doubts": ["It has little or no gap in r²SCAN+rVV10, and the mesh was chosen for a slab with one."]}}]}, "the_modified_layer": {"about": "All in r²SCAN+rVV10, as means over each group. For the surface's own atoms, two numbers are the values before and after the modification. Bonds are judged by distance. A back bond joins two of the starting surface's atoms, other than H and terminal groups, and counts as broken once it's 25% longer or another atom has gone into it. ICOHP (more negative for a stronger covalent bond, and not a bond energy) and the bond order ICOBI come from our DFT code's own, still provisional projection, and compare only between bonds of the same elements. Bader's charges are left out where their basins are in doubt. Löwdin's depend on the projection, and show only trends.", "added_atoms": [{"atoms": "2 F, bonded to 1 Si", "height_over_those_Å": 0.66, "Bader_charge_e": -0.88, "Löwdin_charge_e": -0.46, "F–Si": {"length_Å": 1.599, "ICOHP_eV": -8.26, "ICOBI": 0.65}}], "lowest_and_highest_added_atom_over_the_starting_top_Å": [-0.9, 0.02], "mean_distance_to_the_nearest_like_added_atom_Å": {"F": 2.69}, "the_surface's_atoms": [{"atoms": "2 Si, bonded to 1 F of the added atoms", "rise_Å": 0.5, "Bader_charge_e": [0.88, 1.6], "change_of_Löwdin_charge_e": 0.5, "back_bonds_an_atom": {"before": 3.0, "kept": 2.0, "broken": 1.0}, "kept_back_bonds": {"to": "Si", "length_Å": [2.345, 2.337], "ICOHP_eV": [-5.69, -5.85], "ICOBI": [0.895, 0.87]}}], "broken_back_bonds_in_the_cell": 2}, "levels_eV": {"about": "The edges are the highest filled and lowest empty levels on the mesh, from the vacuum over the top face. The whole slab's are often states of its untreated back, so the upper half's take only levels with a third or more of their weight above about the starting slab's middle, and can jump by 1 eV or more as a level crosses that share. They are a thin slab's, which may be surface states, and aren't the bulk's ionisation energy or electron affinity.", "edges": {"r²SCAN+rVV10": {"before": {"whole_slab": [-6.69, -5.53], "upper_half": [-6.68, -5.53]}, "after": {"whole_slab": [-6.74, -5.49], "upper_half": [-6.74, -5.49]}}, "HSE06": {"before": {"whole_slab": [-7.07, -5.47], "upper_half": [-7.07, -5.47]}, "after": {"whole_slab": [-7.12, -5.45], "upper_half": [-7.12, -5.45]}}}, "rise_of_the_vacuum_level_over_the_held_atoms'_potential": {"r²SCAN+rVV10": -0.02, "RPBE": -0.02, "rev-vdW-DF2": -0.02, "HSE06": 0.0}}, "other_structures": {"others_that_r²SCAN+rVV10_relaxed_to_within_0.01_to_0.2_eV_a_cell": 2}, "structure": {"about": "Relaxed in r²SCAN+rVV10, in Cartesian Å, and without its 45 deepest atoms.", "cell": [[11.531, 0.0, 0.0], [-5.766, 9.986, 0.0], [0.0, 0.0, 30.0]], "added": ["F 9.69 3.15 12.14", "F 0.65 3.59 11.23"], "others": ["F 0.08 5.81 12.28", "F 9.29 0.69 12.19", "F 5.58 1.19 12.16", "F 7.49 4.69 12.13", "F -1.88 7.84 12.12", "F 1.79 1.02 12.11", "F 3.82 4.54 12.11", "F 2.23 8.13 12.05", "F 5.75 7.82 12.05", "Si 9.45 1.90 11.18", "Si 0.21 5.09 10.87", "Si 5.59 1.24 10.56", "Si 7.63 4.59 10.54", "Si -1.77 7.77 10.52", "Si 1.79 1.00 10.52", "Si 3.80 4.55 10.51", "Si 2.20 8.21 10.46", "Si 5.85 7.79 10.45", "Si 7.55 2.35 9.87", "Si -1.85 5.53 9.82", "Si 0.08 9.02 9.78", "Si 3.64 2.30 9.78", "Si 2.07 5.94 9.74", "Si -3.70 8.81 9.73", "Si 5.73 5.60 9.70", "Si -0.40 1.35 9.70", "Si 4.19 9.18 9.57"]}, "run_times": ["r²SCAN+rVV10 relaxation of the starting surface in our DFT code, with other functionals' single points (72 atoms): 404 s on 16 vCPUs (AMD EPYC).", "r²SCAN+rVV10 relaxations of a gas in our DFT code, with other functionals' single points, 7 runs (1 to 5 atoms): 29 to 1,851 s each on 8 vCPUs (AMD EPYC).", "relaxations with the treatment undone, on the learned potential PET-MAD-S (1.6): 26 s on 16 vCPUs (AMD EPYC).", "r²SCAN+rVV10 relaxations of the surfaces that products leave behind, in our DFT code, with other functionals' single points, 2 runs (69 to 70 atoms): 3,294 to 6,643 s each on 16 vCPUs (Intel Xeon).", "HSE06 single points in our DFT code, from r²SCAN+rVV10's states, 2 runs (69 to 70 atoms): 51 to 88 s each on one H100.", "a look for atoms to remove, on the learned potential PET-MAD-S (1.6): 28 s on 16 vCPUs (Intel Xeon).", "basin hopping on the learned potentials PET-MAD-XS and PET-MAD-S (1.6), 2 runs (74 atoms): 764 to 786 s each on 16 vCPUs (AMD EPYC).", "r²SCAN+rVV10 relaxations of a coverage's candidates in our DFT code, with other functionals' single points (74 atoms): 1,032 s on 16 vCPUs (Intel Xeon)."]}